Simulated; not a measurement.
{"formula": "ZrAl", "space_group": "Pbcm", "property": "optical response and colour of a metal", "method": {"name": "r²SCAN", "program": "dft", "known_error": "In our tests on 21 metals, its reflectance near 633 nm missed the measured one by 4 percentage points in the median, but by 19 to 28 in copper, TiN and AuAl₂, and in an earlier test by 38 in VN."}, "notes": ["The spectrum is that of independent particles, without local fields or spin–orbit coupling. The free electrons' damping isn't calculated, but taken as 0.1 eV. The transitions between bands are smeared by 0.1 eV, and their lifetimes, which would smooth peaks and dips, are left out.", "A reflectance is a flat surface's at normal incidence, and the colour is that of its mirror reflection in daylight. They and ε are means over polarisations. The film is free-standing and has that mean ε, and the sunlight is AM1.5G. The sphere is far smaller than the wavelength, and a value for a range is a mean over photon energy.", "The lowest plasmon is taken as the first energy at which ε₁ rises through zero with an ε₂ under 2, or under 5 if that zero is sharp. The strongest peak of energy loss can lie far higher. Over 8 eV ε₁ often grazes zero, so the plasmon can be many eV wide, and another zero could have counted. Its energy hasn't been tested against measurement."], "values": {"unscreened_plasma_energy_of_free_electrons_eV": 2.26, "least_unscreened_plasma_energy_over_polarisations_eV": 1.75, "polarisation_of_plasmon_and_onset": "along c", "lowest_plasmon_eV": 15.97, "interband_onset_eV": null, "reflectance_percent": {"450 nm": 49, "550 nm": 53, "633 nm": 54, "650 nm": 54}, "permittivity_at_633_nm": {"ε1": -0.02, "ε2": 21}, "interband_ε2": {"0.5 eV": 68, "0.75 eV": 47, "1 eV": 40, "1.25 eV": 32, "1.5 eV": 28, "2 eV": 20, "3 eV": 13, "5 eV": 9.4}, "plasmonic_quality_−ε1/ε2_at_633_nm": 0.0, "colour_CIELAB": {"L*": 78, "a*": 0, "b*": 4, "C*": 4}, "sunlight_absorbed_by_an_opaque_piece_percent": 43, "daylight_through_a_10_nm_film_percent": 24, "width_of_hyperbolic_range_eV": 0.0, "absorption_of_a_small_sphere_in_water_um2_per_um3": {"400 to 700 nm": 16, "700 to 1350 nm": 4.7}, "mean_interband_ε2_from_800_to_2500_nm": 41}, "structure": {"cell": {"a": 9.482, "b": 8.735, "c": 5.691}, "sites": [["Zr", "4c", 0.1145, 0.25, 0], ["Zr", "4d", 0.1898, 0.6357, 0.25], ["Zr", "4d", 0.3823, 0.0288, 0.25], ["Al", "4c", 0.5673, 0.25, 0], ["Al", "4d", 0.0864, 0.9511, 0.25], ["Al", "4d", 0.3543, 0.3709, 0.25]], "relaxed_in": "r²SCAN", "starting_structure": "a calculated one from the Alexandria database"}, "ground_state": {"method": "r²SCAN", "program": "dft", "energy_above_hull_meV_per_atom": 43, "magnetic_order": "none"}, "notes_on_the_results": {"notes": ["The free electrons' plasma energy is 2.26 eV (1.7 along a, 1.9 along b and 3.0 along c). The plasmon is given for light polarised along c, where the crystal conducts best. That polarisation's ε₁ first rises through zero at 3.67 eV, but with an ε₂ of 9.2 that is too damped to count as a plasmon. The lowest zero that is sharp, or has little loss, is the plasmon at 15.97 eV.", "For light polarised along c, the ε₂ of the transitions between bands is already over 1 at 0.3 eV, the lowest energy that is looked at, so no onset is given. A clear window, in which it stays under 1 just above the plasmon, is looked for only where the plasmon lies under 5 eV.", "At 633 nm, by axis, ε is −0.27 + 22i along a, 0.84 + 22i along b and −0.63 + 19i along c.", "The absorption of a small sphere of it in water has no strong, clear peak between 0.5 and 5 eV, but rises to 45 μm² per μm³ by 5 eV. The sphere's plasmon needs ε₁ near −3.5 and a small ε₂.", "From 0.3 eV, the lowest energy that is looked at, to 2.02 eV, ε₁ is negative for one polarisation and positive for another, and that is the widest of several such stretches. But to count as hyperbolic it has to be larger in size than ε₂ in both, and no such range is 0.05 eV wide. Within that stretch it comes nearest at 1.16 eV, where ε is 10 + 32i along a, 3.1 + 40i along b and −9.3 + 34i along c.", "The remaining notes are on the crystal's structure and ground state.", "Another structure of this formula, one from the Materials Project in space group Cmcm, lies 20 meV per atom below the crystal."]}, "run_times": {"this_property": ["r²SCAN single point with independent-particle optics (24 atoms, 144 k-points, 72-point k-mesh for the optics, 287 bands, k·p interpolation between the k-points): 2.8 min on 16 vCPUs (Intel Xeon)."]}}